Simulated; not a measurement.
{"formula": "Fr2MgSn", "space_group": "Cmcm", "property": "relaxed structure and formation energy", "method": {"name": "r²SCAN", "program": "dft", "known_error": "On alloys and other crystals with few anions or none in our tests, it missed measured formation enthalpies by 0.05 eV per atom and volumes by 1.5% on average."}, "notes": ["A learned potential took the relaxation's first steps, and DFT finished it. No distortion of lower symmetry was looked for, except any that an order of spins or orbitals brings, so the crystal may be unstable against one.", "The values with spin–orbit coupling rest on a further run, with no atom moved. All the others leave it out.", "The hull is built from a list of measured and predicted phases of these elements, in the same method. Most of those were relaxed by a learned potential and then loosely by DFT, which in a few left the potential's cell as it was.", "Rough estimates, from structures that learned potentials relaxed, put some other structures of this formula higher, and DFT didn't calculate them.", "Nearly all the compounds of Fr from which the hull is built are copies of like elements' compounds, so a missing competing phase is likelier than usual.", "Francium has no stable isotope, so this crystal is radioactive."], "caution": "Some of these results are doubtful; see the notes after them.", "values": {"formation_energy_eV_per_atom": -0.199, "energy_above_hull_meV_per_atom": 1, "band_gap_eV": 0.24, "gap_is_direct": true, "least_direct_gap_eV": 0.24, "density_g_per_cm3": 4.88, "volume_Å3_per_atom": 50.09, "magnetic_order": "none", "formation_energy_with_spin_orbit_eV_per_atom": -0.206, "band_gap_with_spin_orbit_eV": 0.28, "least_direct_gap_with_spin_orbit_eV": 0.28, "dimensions_of_bonding": 3, "is_polar": false, "nearest_neighbours_Å": {"Mg–Sn": 2.79, "Fr–Fr": 4.18}, "neighbours": {"Fr": "7 Fr at 4.18 to 5.01 Å, 4 Sn (1 at 4.20 and 3 at 4.25 Å) and 4 Mg (2 at 4.30 and 2 at 4.65 Å)", "Mg": "2 Sn at 2.79 Å (180° apart), 2 Mg at 3.52 Å and 8 Fr (4 at 4.30 and 4 at 4.65 Å)", "Sn": "2 Mg at 2.79 Å (78° apart) and 8 Fr (2 at 4.20 and 6 at 4.25 Å)"}, "lowest_mixture_of_other_formulas": [{"formula": "Fr2Mg5Sn3", "space_group": "I4/mmm", "share_of_atoms": 0.5, "formation_energy_eV_per_atom": -0.255, "structure_is_by_analogy": true}, {"formula": "Fr", "share_of_atoms": 0.3}, {"formula": "FrSn", "space_group": "P-43n", "share_of_atoms": 0.2, "formation_energy_eV_per_atom": -0.36, "structure_is_by_analogy": true}], "energy_above_that_mixture_meV_per_atom": 1}, "structure": {"cell": {"a": 12.401, "b": 9.177, "c": 7.043}, "sites": [["Fr", "8g", 0.1687, 0.3611, 0.25], ["Mg", "4a", 0, 0, 0], ["Sn", "4c", 0, 0.7644, 0.25]], "relaxed_in": "r²SCAN", "before_relaxation": {"source": "a guess, made by putting other elements into another crystal's structure, with its cell estimated from like compounds, by learned potentials and a fit to DFT's volumes", "space_group": "Cmcm", "cell": {"a": 12.4, "b": 9.324, "c": 7.105}, "sites": [["Fr", "8g", 0.1662, 0.3618, 0.25], ["Mg", "4a", 0, 0, 0], ["Sn", "4c", 0, 0.7639, 0.25]]}}, "notes_on_the_results": {"notes": ["With a gap as narrow as this crystal's, r²SCAN can put the wrong valley lowest, as it does in Ge.", "The formation energy is relative to bcc Fr (a calculated form, as the solid has never been made), hcp Mg and grey Sn.", "The relaxed crystal is itself among the listed phases, one built by analogy with a form of Cs₂MgSn.", "No moments survive from a start with parallel spins.", "The band gap is direct, at Γ.", "Spin–orbit coupling changes the gap by at most a third, and on average narrows the direct gaps by under a third of the least one, so the bands are taken not to be inverted by it.", "In r²SCAN, a gap as narrow as this crystal's is often half the real one, or less."]}, "run_times": {"relaxation_and_ground_state": ["The learned potential PET-MAD, first guess at the structure, which DFT may not use (8 atoms): 8 s on 4 vCPUs (Intel Xeon).", "r²SCAN single point, 4 runs (8 atoms, 36 k-points): from 8 s to 65 s (spin-polarised) on 4 vCPUs, summing to 2.1 min.", "r²SCAN relaxation (8 atoms, 75 k-points, 7 steps): 2.9 min on 4 vCPUs (Intel Xeon).", "r²SCAN relaxation (8 atoms, 90 k-points, 3 steps): 27 s on 16 vCPUs (Intel Xeon).", "r²SCAN single point with band energies (8 atoms, 72 k-points, bands at 70 k-points): 22 s on 16 vCPUs (Intel Xeon).", "r²SCAN single point with band energies (8 atoms, 72 k-points, bands at 4 k-points): 30 s on 4 vCPUs (Intel Xeon).", "r²SCAN+SOC single point with band energies, 2 runs (8 atoms, 36 k-points): 67 s (bands at 11 k-points) and 9.2 min (with a search for the band edges over many further k-points) on 16 vCPUs (Intel Xeon).", "Together these used 3.4 vCPU-hours."]}}